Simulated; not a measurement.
{"material": "amorphous SiO₂/largely crystalline HfO₂ with an oxide layer of Ce, at 3.6×10¹⁴ cations/cm²", "family": "thinner and thicker dipole layers between amorphous silica and largely crystalline hafnia", "design": {"dopant": "Ce", "codopant": null, "share": 50, "cations": 4}, "added_cations_1e14_per_cm2": {"Ce": 3.63}, "method": "Learned potentials made this structure. NEP89 quenched the two films, and PET-MAD relaxed them, and then, with every mass set to 25 u, melted the middle of the stack at 5000 K, held it at 3200 K for 4.5 ps, cooled it to 1400 K in 9 ps and then to 100 K, and relaxed it. r²SCAN at 500 eV (PAW, Γ point, dipole correction) then relaxed it for up to 12 steps, towards 0.12 eV/Å. Atoms tagged 0 stayed where the potentials put them, and those tagged 2 moved as one body. The undoped stacks' and crystalline oxides' values were calculated beforehand in the DFT code, with the same PAW files. A threshold shift is the vacuum step of a blank, which is the same stack with a layer of HfO₂, less this stack's. The blank's layer has as many cations as this one. What HSE06 adds to the blank is taken from a blank with eight. No cell was tested for whether bonds still join the silica to the hafnia.", "check_against_measurements": "At this dose the method failed its check. With La, Al and Y, mean shifts from the blank were 0.165 V off, where predicting no shift gives 0.166, though the three came out in the measured order. From the stack with no layer, which wasn't the check's zero, they were 0.05 V off. The measured values were interpolated or scaled from other doses, and the other elements and quantities are unchecked at this one. No measured shift was compared for Ce.", "limits": "There is no silicon channel, gate metal or fixed charge, and the layer was put at the interface by hand. The potentials have no explicit long-range electrostatics. PET-MAD's energies favour large dipoles more than r²SCAN's do, so it probably exaggerates differences between layers. The slab's free faces can set its gap. The melt's height is fixed by an assumed volume for each oxide, which the added thickness mostly repeats.", "note": "This is one small glass. Its step scatters from glass to glass by 0.6 to 1.2 V, depending on the layer, so only the mean of many is a prediction. A state's shares are as the DFT code divides it among the atoms, and another division would give other shares.", "zero_of_the_shifts": "The blank only adds HfO₂ to HfO₂, which should shift nothing, yet its vacuum step lies 0.21 ± 0.05 V from that of the stack with no layer, for an unknown cause. So the zero of these shifts is unsure by about that much, and those from the blank were mostly more negative than the measured ones.", "threshold_shift_of_all_cells_V": {"mean": -0.343, "standard_error": 0.061, "cells": 125, "mean_from_the_stack_with_no_layer": -0.133}, "r2SCAN": {"vacuum_step_hafnia_less_silica_eV": -1.836, "slab_gap_eV": 1.711, "highest_filled_state_shares": {"O": 0.95, "Si": 0.0, "Hf": 0.03, "Ce": 0.02}, "lowest_empty_state_shares": {"O": 0.04, "Si": 0.0, "Hf": 0.0, "Ce": 0.96}, "threshold_shift_V": -0.058, "largest_force_left_eV_per_angstrom": 0.736, "dopants": {"Ce": {"effective_coordination_number": 4.49, "oxygen_bond_angstrom": 2.185, "share_of_its_oxygens_on_Si": 0.21, "share_of_its_oxygens_on_Hf": 0.79}}, "Si_O_Si_bridges": 43, "oxygens_on_one_Si": 10, "O_O_bonds": 0}, "structure_from_the_learned_potentials": {"cell_angstrom": [10.5, 10.5, 28.0], "elements": "O O O Si O Si O Si O O O Si Si O Si O Si O O Si O O O Si Si O O O Si Si O Si O Si O Si O Si O Si O O Si O Si O O O O Si O O O O O O O O O O Si O Si O Si O O O O O Si O O O O O Hf O Hf Hf Hf Hf O O O O Hf O O Hf O O Hf O O Hf O O Hf O O O Hf O O O O Hf O Hf Hf O O O Hf O Hf O Hf O Hf O O Hf O O O O O O O O O O Hf Hf O Hf O Hf O O Hf O Ce O O Ce O O Ce O Ce O O O", "tags": "000101100101110000010110110111000110101010011011010010101100001101010001111121112211212122222212221121112121221222111212111222212112112122122112111111111111", "positions_angstrom": [[5.747, 2.725, 7.659], [1.735, 3.892, 5.691], [0.318, 4.396, 7.837], [6.347, 2.903, 9.126], [6.294, 5.914, 7.519], [3.895, 4.438, 10.602], [2.542, 4.527, 9.655], [0.259, 4.372, 6.21], [9.318, 0.576, 5.429], [9.082, 5.329, 12.818], [5.131, 6.697, 5.424], [8.291, 8.28, 11.27], [0.992, 4.99, 9.25], [0.947, 0.154, 12.33], [8.843, 1.992, 6.089], [10.344, 5.91, 5.807], [7.461, 5.685, 8.621], [9.013, 8.357, 6.069], [1.593, 8.544, 7.793], [6.693, 10.362, 10.313], [6.5, 4.325, 5.468], [6.757, 1.372, 9.604], [9.194, 9.436, 12.102], [5.953, 2.95, 6.07], [1.555, 8.119, 9.344], [5.522, 9.293, 9.898], [3.918, 0.04, 8.656], [10.416, 4.719, 10.461], [10.13, 5.814, 11.674], [4.226, 8.972, 9.012], [9.634, 3.344, 5.599], [9.035, 6.769, 6.271], [1.346, 0.962, 8.461], [4.208, 9.746, 14.452], [7.803, 3.017, 16.519], [6.416, 5.857, 5.89], [0.582, 8.995, 10.263], [2.049, 9.017, 6.31], [6.689, 0.19, 11.896], [10.226, 0.905, 8.492], [6.984, 6.458, 9.91], [4.352, 7.884, 7.762], [3.193, 3.701, 6.419], [1.102, 6.593, 9.232], [6.201, 6.27, 11.308], [0.735, 9.336, 5.453], [3.051, 8.344, 9.931], [4.621, 5.911, 10.972], [9.304, 1.963, 7.658], [7.683, 4.787, 13.393], [8.743, 6.346, 7.844], [9.842, 10.011, 7.765], [1.036, 6.045, 12.42], [4.4, 3.028, 5.506], [7.914, 9.275, 10.021], [3.531, 5.275, 6.9], [5.113, 3.516, 9.998], [3.432, 3.653, 11.945], [7.236, 1.981, 5.754], [2.794, 10.474, 6.418], [9.833, 9.723, 6.165], [7.792, 6.409, 5.316], [10.435, 10.145, 11.193], [7.946, 3.288, 13.938], [3.943, 6.858, 6.526], [9.916, 0.795, 10.116], [7.516, 4.09, 8.938], [7.47, 7.88, 16.898], [2.828, 7.73, 5.713], [3.059, 2.506, 7.541], [2.815, 0.906, 7.771], [0.405, 9.872, 15.665], [9.33, 2.541, 19.039], [9.358, 7.092, 11.007], [6.635, 4.953, 12.15], [5.175, 5.84, 17.272], [0.492, 5.657, 22.254], [4.879, 2.552, 16.756], [9.562, 3.038, 15.443], [0.664, 1.609, 18.496], [2.243, 8.322, 21.149], [7.491, 5.658, 22.254], [0.158, 4.59, 15.041], [4.475, 8.222, 13.956], [7.492, 6.91, 20.67], [5.812, 1.994, 14.162], [9.241, 8.321, 21.152], [5.707, 3.003, 19.123], [7.49, 4.186, 20.866], [5.738, 3.07, 21.156], [0.49, 9.437, 20.866], [9.24, 4.51, 22.681], [7.493, 0.406, 22.26], [7.489, 1.66, 20.678], [4.36, 4.202, 14.48], [0.491, 0.405, 22.26], [5.746, 9.759, 22.682], [2.241, 4.508, 22.684], [3.984, 2.377, 13.395], [2.264, 2.811, 19.054], [7.494, 9.439, 20.863], [5.388, 0.368, 18.477], [7.709, 6.777, 18.544], [2.773, 9.912, 15.249], [5.736, 1.702, 22.632], [5.797, 7.962, 18.997], [2.239, 6.95, 22.622], [0.49, 6.553, 18.561], [5.741, 6.953, 22.624], [3.99, 5.658, 22.252], [6.061, 3.444, 15.463], [3.988, 4.185, 20.864], [9.239, 9.757, 22.684], [9.243, 1.7, 22.632], [1.92, 9.307, 17.096], [9.144, 8.08, 18.982], [5.937, 9.347, 17.354], [2.238, 1.698, 22.635], [1.171, 0.583, 14.247], [5.738, 4.512, 22.678], [4.018, 1.897, 18.437], [9.829, 1.473, 14.209], [2.544, 0.548, 17.875], [2.239, 3.068, 21.159], [0.491, 6.91, 20.669], [3.991, 6.91, 20.669], [2.244, 9.756, 22.679], [7.775, 10.378, 17.558], [9.244, 6.951, 22.626], [0.114, 10.212, 18.106], [3.981, 8.3, 17.047], [0.491, 1.658, 20.677], [2.192, 8.185, 18.967], [2.242, 5.667, 18.343], [9.239, 3.07, 21.158], [3.836, 6.839, 18.512], [3.988, 1.659, 20.677], [5.744, 8.322, 21.15], [9.238, 5.556, 18.295], [3.993, 0.405, 22.26], [3.996, 9.438, 20.866], [0.396, 7.744, 16.985], [9.324, 9.185, 16.852], [0.491, 4.185, 20.867], [1.935, 4.909, 14.062], [0.323, 2.225, 16.677], [8.368, 9.658, 15.029], [7.382, 1.838, 18.401], [2.188, 2.362, 14.243], [2.787, 6.321, 15.255], [7.638, 0.471, 13.792], [3.916, 0.358, 13.287], [4.866, 6.591, 15.275], [6.932, 7.61, 12.013], [5.507, 10.028, 15.442], [6.882, 5.391, 14.704]]}, "structure_after_r2SCAN": {"cell_angstrom": [10.5, 10.5, 28.0], "elements": "O O O Si O Si O Si O O O Si Si O Si O Si O O Si O O O Si Si O O O Si Si O Si O Si O Si O Si O Si O O Si O Si O O O O Si O O O O O O O O O O Si O Si O Si O O O O O Si O O O O O Hf O Hf Hf Hf Hf O O O O Hf O O Hf O O Hf O O Hf O O Hf O O O Hf O O O O Hf O Hf Hf O O O Hf O Hf O Hf O Hf O O Hf O O O O O O O O O O Hf Hf O Hf O Hf O O Hf O Ce O O Ce O O Ce O Ce O O O", "tags": "000101100101110000010110110111000110101010011011010010101100001101010001111121112211212122222212221121112121221222111212111222212112112122122112111111111111", "positions_angstrom": [[5.747, 2.725, 7.659], [1.735, 3.892, 5.691], [0.318, 4.396, 7.837], [6.325, 2.934, 9.128], [6.294, 5.914, 7.519], [3.877, 4.513, 10.563], [2.509, 4.592, 9.642], [0.259, 4.372, 6.21], [9.318, 0.576, 5.429], [9.008, 5.578, 12.832], [5.131, 6.697, 5.424], [8.287, 8.347, 11.218], [0.947, 5.028, 9.253], [0.863, 0.319, 12.366], [8.843, 1.992, 6.089], [10.344, 5.91, 5.807], [7.461, 5.685, 8.621], [9.013, 8.357, 6.069], [1.593, 8.544, 7.793], [6.668, 10.387, 10.283], [6.5, 4.325, 5.468], [6.722, 1.407, 9.612], [9.187, 9.474, 12.049], [5.953, 2.95, 6.07], [1.545, 8.148, 9.354], [5.499, 9.304, 9.918], [3.918, 0.04, 8.656], [10.353, 4.756, 10.457], [10.065, 5.896, 11.632], [4.219, 8.97, 9.011], [9.634, 3.344, 5.599], [9.035, 6.769, 6.271], [1.346, 0.962, 8.461], [4.14, 9.807, 14.186], [7.564, 2.946, 16.371], [6.416, 5.857, 5.89], [0.642, 9.085, 10.288], [2.049, 9.017, 6.31], [6.703, 0.196, 11.869], [10.226, 0.905, 8.492], [6.984, 6.483, 9.886], [4.352, 7.884, 7.762], [3.193, 3.701, 6.419], [1.035, 6.636, 9.251], [6.2, 6.318, 11.272], [0.735, 9.336, 5.453], [3.052, 8.325, 9.924], [4.612, 5.982, 10.941], [9.304, 1.963, 7.658], [7.673, 4.804, 13.347], [8.743, 6.346, 7.844], [9.842, 10.011, 7.765], [0.983, 6.079, 12.382], [4.4, 3.028, 5.506], [7.892, 9.321, 9.961], [3.531, 5.275, 6.9], [5.082, 3.587, 9.952], [3.427, 3.747, 11.916], [7.236, 1.981, 5.754], [2.794, 10.474, 6.418], [9.833, 9.723, 6.165], [7.792, 6.409, 5.316], [10.429, 10.216, 11.202], [8.21, 3.331, 13.702], [3.943, 6.858, 6.526], [9.9, 0.842, 10.106], [7.516, 4.09, 8.938], [7.45, 7.63, 16.592], [2.828, 7.73, 5.713], [3.059, 2.506, 7.541], [2.815, 0.906, 7.771], [0.372, 9.591, 15.33], [9.333, 2.255, 18.663], [9.352, 7.169, 10.905], [6.608, 4.99, 12.113], [5.11, 5.474, 16.858], [0.473, 5.351, 21.918], [4.34, 2.432, 16.479], [9.354, 3.024, 15.367], [0.637, 1.306, 18.15], [2.224, 8.015, 20.814], [7.472, 5.352, 21.918], [0.016, 4.578, 15.169], [4.304, 8.313, 13.571], [7.473, 6.604, 20.335], [5.793, 2.365, 14.193], [9.222, 8.015, 20.817], [5.676, 2.702, 18.754], [7.47, 3.88, 20.531], [5.719, 2.764, 20.82], [0.471, 9.13, 20.531], [9.221, 4.204, 22.346], [7.474, 0.099, 21.924], [7.47, 1.353, 20.343], [4.158, 4.425, 14.433], [0.472, 0.098, 21.925], [5.727, 9.452, 22.346], [2.222, 4.202, 22.348], [3.965, 2.512, 13.383], [2.196, 2.527, 18.739], [7.475, 9.133, 20.527], [5.387, 0.107, 18.139], [7.717, 6.512, 18.223], [2.75, 9.976, 15.029], [5.717, 1.396, 22.297], [5.772, 7.647, 18.657], [2.22, 6.644, 22.286], [0.48, 6.278, 18.212], [5.722, 6.647, 22.288], [3.971, 5.351, 21.916], [5.684, 3.678, 15.751], [3.969, 3.878, 20.528], [9.22, 9.45, 22.349], [9.224, 1.394, 22.297], [1.87, 9.031, 16.74], [9.14, 7.786, 18.669], [5.926, 9.075, 17.052], [2.219, 1.392, 22.299], [0.961, 0.721, 14.309], [5.719, 4.206, 22.342], [3.912, 1.582, 18.159], [9.544, 1.348, 14.224], [2.478, 0.206, 17.666], [2.22, 2.761, 20.823], [0.472, 6.603, 20.333], [3.972, 6.604, 20.333], [2.224, 9.449, 22.344], [7.754, 10.139, 17.169], [9.224, 6.645, 22.29], [0.064, 9.928, 17.758], [4.022, 8.049, 16.699], [0.472, 1.351, 20.341], [2.187, 7.865, 18.605], [2.224, 5.386, 17.94], [9.22, 2.764, 20.822], [3.821, 6.539, 18.152], [3.969, 1.352, 20.341], [5.725, 8.015, 20.814], [9.226, 5.285, 17.897], [3.974, 0.099, 21.924], [3.977, 9.131, 20.53], [0.361, 7.476, 16.652], [9.283, 8.907, 16.463], [0.472, 3.878, 20.531], [1.729, 4.897, 14.025], [0.328, 1.902, 16.271], [8.25, 9.435, 14.716], [7.359, 1.512, 18.118], [2.103, 2.458, 14.099], [2.634, 6.484, 15.002], [7.423, 0.528, 13.84], [4.098, 0.531, 13.13], [4.707, 6.614, 14.791], [6.931, 7.659, 11.972], [5.469, 9.916, 15.19], [6.811, 5.327, 14.643]]}, "run_times": ["melt and quench of 2 cells with the learned potential PET-MAD, 64 runs (156 atoms): 2,606 to 5,207 s each on 4 vCPUs (AMD EPYC, Intel Xeon).", "r²SCAN relaxation, 128 runs (156 atoms): 310 to 4,120 s each on 16 vCPUs (AMD EPYC, Intel Xeon).", "HSE06 single point, 4 runs (156 atoms): 414 to 1,351 s each on 16 vCPUs (AMD EPYC)."]}